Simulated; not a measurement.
{"formula": "LiZrIrPb", "space_group": "F-43m", "property": "spin–orbit splittings at the band edges", "method": {"name": "r²SCAN with spin–orbit coupling", "program": "dft", "known_error": "In our tests on 11 semiconductors with no atom heavier than tellurium, r²SCAN's split-off energies were typically 5% under the measured ones (in Carrier and Wei, arXiv:cond-mat/0403409), while its gaps are usually too narrow, and its spin splittings have had only one test against measurement (Sakano et al., arXiv:1205.3005)."}, "notes": ["The bands, and so the gap, were made self-consistent with spin–orbit coupling, with no atom moved.", "Coordinates of k are in the reciprocal axes of the conventional cell.", "The remaining notes are on the crystal's structure and ground state.", "In an intermetallic compound, boride, carbide or silicide of a transition metal, the gap in r²SCAN can be too wide as well as too narrow.", "With spin–orbit coupling a gap in r²SCAN is usually too narrow, so it needn't be nearer the real one than the gap without."], "structure": {"cell": {"a": 6.544}, "sites": [["Li", "4a", 0, 0, 0], ["Zr", "4c", 0.25, 0.25, 0.25], ["Ir", "4b", 0.5, 0.5, 0.5], ["Pb", "4d", 0.75, 0.75, 0.75]], "relaxed_in": "r²SCAN", "starting_structure": "a calculated one from the Open Quantum Materials Database"}, "values": {"r²SCAN_gap_without_the_coupling_eV": 1.65, "r²SCAN_gap_with_the_coupling_eV": 1.51, "valence_top_at": "L", "conduction_bottom_at": "near k = (0.71, 0.71, 0)", "valence_spin_splitting_meV": 0, "valence_spin_splitting_coefficient_α_eV_Å": 0.07, "conduction_spin_splitting_meV": 220}, "ground_state": {"method": "r²SCAN", "program": "dft", "energy_above_hull_meV_per_atom": 42, "magnetic_order": "none"}, "notes_on_the_results": {"notes": ["Without the coupling, neither edge is a threefold level that lies clear of the other bands, so no split-off energy is given.", "Spins at the valence edge: the band's two branches lie within 1 meV of each other. Near L they part by 2αk, with a linear coefficient α of 0.07 eV Å along [1 1 1] and next to nothing across it. The two branches carry next to no spin.", "Spins at the conduction edge: the band's two branches lie 220 meV apart. The edge is a valley away from the k-points at which time reversal makes them meet, so it has no linear coefficient."]}, "run_times": {"this_property": ["r²SCAN+SOC single point with band energies (4 atoms, 5×5×5 k-mesh, with a search for the band edges over many further k-points): 10 s on 4 vCPUs (Intel Xeon)."]}}